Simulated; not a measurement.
{"formula": "Ba5MgAg4", "space_group": "P4/mmm", "property": "Bader charges", "method": {"name": "r²SCAN, with Bader's analysis of the density", "program": "our DFT code", "known_error": "In our tests on over 100 crystals, our DFT code's and VASP's mean charges of an element differed by 0.01 e in the median, and by about 0.3 e at most, in perchlorates, where our DFT code's match a calculation with all the electrons."}, "notes": ["Sites are numbered by element in the order of the structure's list, and are given only where an element's atoms differ by 0.05 e or more.", "A Bader charge is not an oxidation state: in a salt it's usually smaller, and in an alloy it also counts how the atoms share the space.", "Our own script averages the atoms' charges, and gives any maximum of the density on a bond between two like atoms of a non-metal or metalloid to those atoms.", "Electrons between the atoms, as in an electride, count as an atom's unless the density has a maximum there."], "structure": {"cell": {"a": 4.112, "c": 20.97}, "sites": [["Ba", "1a", 0, 0, 0], ["Ba", "2g", 0, 0, 0.1932], ["Ba", "2g", 0, 0, 0.3853], ["Mg", "1d", 0.5, 0.5, 0.5], ["Ag", "2h", 0.5, 0.5, 0.0966], ["Ag", "2h", 0.5, 0.5, 0.291]], "relaxed_in": "r²SCAN", "starting_structure": "a calculated one from the Alexandria database"}, "values": {"mean_charges_e": {"Ba": 1.09, "Mg": -0.8, "Ag": -1.16}, "charges_of_unlike_sites_e": {"Ba1": 1.14, "Ba2": 1.14, "Ba3": 1.0, "Ag1": -1.13, "Ag2": -1.18}, "mean_basin_volumes_Å3": {"Ba": 31.4, "Mg": 43.9, "Ag": 38.4}}, "ground_state": {"method": "r²SCAN", "program": "our DFT code", "energy_above_hull_meV_per_atom": 42, "magnetic_order": "none"}, "run_times": {"this_property": ["Our DFT code, r²SCAN single point with Bader charges (10 atoms, 288 k-points): 34 s on 4 vCPUs (AMD EPYC)."]}}